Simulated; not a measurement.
{"material": "amorphous Al₂Hf₂O₇ on monolayer WS₂", "family": "amorphous insulators on monolayer channels", "design": {"channel": "WS2", "host": "Hf", "guest": "Al", "share": 0.5, "nitrogen": 0}, "what": "one cell of amorphous Al₂Hf₂O₇", "formula": "Al20Hf20O70", "method": "Quenched from the melt with the learned potential PET-MAD, which also gave the vibrations, and relaxed with its cell in r²SCAN (our DFT code). The gap with vibrations is from one snapshot, so its difference from the gap at rest is noisy. A gap is at Γ. It passes over one filled level for every 20 anions, and up to as many empty ones that are spread over fewer than ten atoms. The optical permittivity is from r²SCAN in VASP.", "check_against_measurements": {"summary": "This method failed its check, against 20 barriers for holes by photoemission on MoS₂ and WS₂ of one or more layers. A change of insulator was 1.31 eV off (root mean square), where 0.5 was allowed and predicting no change gives 1.28. The values were 1.0 eV off, and the worst, one each of TiO₂ and ZnO, 2.5 eV. Three changes of channel on silica were 0.95 eV off, against 0.57. Six conduction edges by internal photoemission were from 0.4 eV too low to 1.4 eV too high. These figures are from before hydrogen was tethered to the anions in the melt. The channel's gap, which the barrier for electrons subtracts, is unchecked, as are the density, the permittivity and the bonds.", "properties": {}}, "caveats": ["By our own rule, a cell is partly crystallised if its cations' strongest Bragg peak is over half a perfect crystal's. Glassy ones have 0.15 to 0.4 of it, and some lie between.", "The hybrid's gaps of these glasses can miss those of real films by about 2 eV either way. Silica's is 9.9 eV against a measured 8.9 (Afanas'ev and Stesmans, 2000)."], "quench_ps": 14.7, "partly_crystallised": false, "density_g_cm3": 6.527, "optical_permittivity_zz": 3.569, "gap_ev": {"r2scan": 4.743, "hse06": 5.82, "dielectric_dependent_pbe0": 6.867, "dielectric_dependent_pbe0_with_vibrations": 6.683}, "cations": {"Al": {"anions_around": 4.35, "median_bond_angstrom": 1.793}, "Hf": {"anions_around": 6.65, "median_bond_angstrom": 2.139}}, "largest_force_left_ev_angstrom": 0.046, "structure_from_learned_potential": {"lattice_angstrom": [[10.991, 0.0, 0.0], [0.0, 10.991, 0.0], [0.0, 0.0, 10.991]], "sites_fractional": [["Al", 0.1361, 0.9908, 0.7273], ["O", 0.4941, 0.3355, 0.2952], ["O", 0.287, 0.9696, 0.6879], ["Hf", 0.5353, 0.3613, 0.4867], ["O", 0.6627, 0.0729, 0.968], ["Hf", 0.7334, 0.8661, 0.3512], ["O", 0.0309, 0.0569, 0.626], ["O", 0.261, 0.7887, 0.5281], ["Hf", 0.2431, 0.7274, 0.7659], ["O", 0.7484, 0.6722, 0.0808], ["O", 0.2175, 0.6919, 0.1315], ["O", 0.0999, 0.6624, 0.3728], ["O", 0.3886, 0.2278, 0.4789], ["Hf", 0.0026, 0.499, 0.6686], ["O", 0.0491, 0.3471, 0.5708], ["Al", 0.6204, 0.0168, 0.1049], ["O", 0.8687, 0.2229, 0.3586], ["Hf", 0.5531, 0.3719, 0.8555], ["O", 0.4819, 0.7143, 0.1517], ["O", 0.4468, 0.0133, 0.5164], ["Hf", 0.1312, 0.5354, 0.2377], ["O", 0.6469, 0.2325, 0.763], ["O", 0.6827, 0.4658, 0.7671], ["Hf", 0.7399, 0.6136, 0.8694], ["O", 0.3769, 0.6299, 0.6753], ["Al", 0.7872, 0.1655, 0.475], ["O", 0.8058, 0.001, 0.4655], ["Al", 0.6136, 0.0861, 0.8218], ["O", 0.0165, 0.7512, 0.9664], ["Hf", 0.381, 0.118, 0.6559], ["O", 0.087, 0.8376, 0.7449], ["O", 0.8911, 0.8759, 0.263], ["Hf", 0.2215, 0.4156, 0.9409], ["Al", 0.1097, 0.7314, 0.5166], ["Hf", 0.2012, 0.2926, 0.4859], ["O", 0.2362, 0.2444, 0.9874], ["Al", 0.0212, 0.5892, 0.9452], ["Al", 0.3639, 0.4681, 0.6855], ["O", 0.9347, 0.6255, 0.7974], ["O", 0.4359, 0.7764, 0.3799], ["O", 0.4621, 0.9736, 0.1031], ["O", 0.8892, 0.5742, 0.5546], ["Al", 0.9454, 0.2816, 0.2408], ["O", 0.208, 0.3705, 0.3049], ["O", 0.9745, 0.4451, 0.2756], ["Hf", 0.6352, 0.3124, 0.1396], ["Al", 0.3584, 0.8966, 0.4587], ["O", 0.0933, 0.4883, 0.0571], ["O", 0.6462, 0.4936, 0.1878], ["O", 0.9678, 0.6778, 0.1851], ["Al", 0.701, 0.8472, 0.6688], ["Al", 0.93, 0.9546, 0.5589], ["O", 0.1539, 0.1374, 0.4073], ["Al", 0.3473, 0.3457, 0.222], ["O", 0.6244, 0.194, 0.4574], ["O", 0.3736, 0.4401, 0.8433], ["Al", 0.7536, 0.33, 0.6836], ["O", 0.0493, 0.1785, 0.1633], ["O", 0.4852, 0.2836, 0.0298], ["O", 0.537, 0.5517, 0.4753], ["O", 0.3056, 0.4545, 0.5341], ["Hf", 0.864, 0.8322, 0.0752], ["Hf", 0.8318, 0.5486, 0.2048], ["O", 0.955, 0.2283, 0.9303], ["O", 0.48, 0.3575, 0.6652], ["O", 0.8024, 0.7977, 0.8963], ["O", 0.6177, 0.1446, 0.2072], ["O", 0.102, 0.0913, 0.843], ["Hf", 0.1814, 0.0693, 0.2482], ["Al", 0.8574, 0.3484, 0.9673], ["O", 0.3426, 0.1797, 0.2083], ["O", 0.9875, 0.9647, 0.0295], ["O", 0.2273, 0.2119, 0.6558], ["O", 0.1743, 0.5991, 0.8696], ["O", 0.7055, 0.8919, 0.1466], ["Hf", 0.7172, 0.6069, 0.5276], ["O", 0.2777, 0.8246, 0.9128], ["Al", 0.0199, 0.7926, 0.3065], ["Al", 0.4575, 0.8673, 0.2365], ["O", 0.8625, 0.8713, 0.6791], ["Al", 0.9384, 0.7926, 0.803], ["O", 0.127, 0.8923, 0.2348], ["Al", 0.3534, 0.6197, 0.1629], ["O", 0.8891, 0.3734, 0.765], ["O", 0.6969, 0.3385, 0.9677], ["O", 0.6175, 0.967, 0.7214], ["O", 0.2142, 0.0286, 0.0564], ["Hf", 0.1581, 0.8471, 0.0451], ["O", 0.8307, 0.3349, 0.1381], ["O", 0.6825, 0.7957, 0.5133], ["Hf", 0.3728, 0.6289, 0.4739], ["O", 0.5741, 0.9506, 0.3189], ["O", 0.5776, 0.5631, 0.9492], ["O", 0.445, 0.1244, 0.8355], ["O", 0.3413, 0.9718, 0.3136], ["Hf", 0.3736, 0.1282, 0.0128], ["O", 0.6899, 0.6883, 0.7062], ["O", 0.317, 0.5744, 0.3116], ["Al", 0.0564, 0.1172, 0.0008], ["O", 0.1294, 0.6267, 0.632], ["O", 0.8758, 0.5116, 0.9823], ["Al", 0.5997, 0.6191, 0.0965], ["O", 0.7053, 0.4058, 0.5415], ["O", 0.7631, 0.6569, 0.3436], ["O", 0.1137, 0.384, 0.7966], ["Hf", 0.0151, 0.2262, 0.7315], ["O", 0.0102, 0.8457, 0.4706], ["O", 0.3331, 0.4671, 0.1099], ["Hf", 0.4861, 0.1191, 0.3506], ["O", 0.8419, 0.2035, 0.6228]]}, "structure_after_r2scan": {"lattice_angstrom": [[11.283, 0.012, -0.006], [0.012, 10.79, 0.013], [-0.006, 0.013, 10.928]], "sites_fractional": [["Al", 0.1373, 0.9956, 0.7243], ["O", 0.4933, 0.3374, 0.2985], ["O", 0.2844, 0.9529, 0.6969], ["Hf", 0.5388, 0.3597, 0.4895], ["O", 0.6688, 0.0754, 0.9667], ["Hf", 0.7333, 0.8666, 0.3492], ["O", 0.0311, 0.0603, 0.624], ["O", 0.2571, 0.7865, 0.5147], ["Hf", 0.2409, 0.7367, 0.7647], ["O", 0.7448, 0.6729, 0.0757], ["O", 0.2175, 0.6904, 0.1379], ["O", 0.0935, 0.6595, 0.3666], ["O", 0.3969, 0.2258, 0.4862], ["Hf", 0.003, 0.4995, 0.6685], ["O", 0.0549, 0.3401, 0.5774], ["Al", 0.6217, 0.0171, 0.102], ["O", 0.8704, 0.2216, 0.3622], ["Hf", 0.5535, 0.3854, 0.8536], ["O", 0.479, 0.7112, 0.147], ["O", 0.4393, 0.0016, 0.5113], ["Hf", 0.1319, 0.5283, 0.2391], ["O", 0.6412, 0.2374, 0.7617], ["O", 0.6878, 0.473, 0.7626], ["Hf", 0.7446, 0.618, 0.8713], ["O", 0.3725, 0.6373, 0.6741], ["Al", 0.7843, 0.1664, 0.4765], ["O", 0.8058, 0.0004, 0.4684], ["Al", 0.6124, 0.0892, 0.8229], ["O", 0.017, 0.7523, 0.9669], ["Hf", 0.3856, 0.098, 0.6595], ["O", 0.0842, 0.8412, 0.7461], ["O", 0.8888, 0.8835, 0.2657], ["Hf", 0.2202, 0.4177, 0.9392], ["Al", 0.1109, 0.7291, 0.5099], ["Hf", 0.2079, 0.2855, 0.4979], ["O", 0.2376, 0.2433, 0.9841], ["Al", 0.0227, 0.5888, 0.9441], ["Al", 0.3632, 0.4736, 0.6881], ["O", 0.9346, 0.6259, 0.7974], ["O", 0.4344, 0.7713, 0.3721], ["O", 0.468, 0.9745, 0.0972], ["O", 0.8847, 0.568, 0.5575], ["Al", 0.941, 0.2795, 0.2401], ["O", 0.2068, 0.364, 0.3111], ["O", 0.9734, 0.4443, 0.2698], ["Hf", 0.635, 0.3128, 0.1333], ["Al", 0.3519, 0.8918, 0.4429], ["O", 0.0955, 0.4893, 0.0577], ["O", 0.6472, 0.4942, 0.1865], ["O", 0.9584, 0.6856, 0.1817], ["Al", 0.7046, 0.8545, 0.6654], ["Al", 0.931, 0.956, 0.5579], ["O", 0.1721, 0.126, 0.4153], ["Al", 0.3474, 0.3508, 0.2325], ["O", 0.625, 0.1886, 0.4562], ["O", 0.3706, 0.4433, 0.8453], ["Al", 0.7522, 0.3321, 0.6866], ["O", 0.0507, 0.1812, 0.1661], ["O", 0.4907, 0.2847, 0.021], ["O", 0.5389, 0.5535, 0.4778], ["O", 0.3026, 0.4536, 0.5393], ["Hf", 0.866, 0.836, 0.0766], ["Hf", 0.8311, 0.5491, 0.2005], ["O", 0.9505, 0.2246, 0.9342], ["O", 0.4858, 0.3758, 0.6671], ["O", 0.8082, 0.8031, 0.8969], ["O", 0.6156, 0.1452, 0.2062], ["O", 0.0987, 0.0918, 0.8438], ["Hf", 0.1839, 0.0727, 0.2478], ["Al", 0.8552, 0.349, 0.9637], ["O", 0.3455, 0.1837, 0.2076], ["O", 0.9901, 0.9668, 0.0332], ["O", 0.2408, 0.1985, 0.6614], ["O", 0.1701, 0.5999, 0.8648], ["O", 0.7078, 0.8928, 0.1467], ["Hf", 0.7165, 0.6061, 0.5323], ["O", 0.2745, 0.8205, 0.9191], ["Al", 0.014, 0.7962, 0.3059], ["Al", 0.4603, 0.8655, 0.2293], ["O", 0.8625, 0.876, 0.6796], ["Al", 0.94, 0.7963, 0.8032], ["O", 0.1228, 0.8953, 0.2381], ["Al", 0.3517, 0.6182, 0.1653], ["O", 0.885, 0.3737, 0.7713], ["O", 0.6984, 0.3473, 0.9634], ["O", 0.6155, 0.9724, 0.7164], ["O", 0.2162, 0.0277, 0.0579], ["Hf", 0.1552, 0.8454, 0.0487], ["O", 0.826, 0.3304, 0.1379], ["O", 0.6833, 0.7968, 0.5129], ["Hf", 0.3766, 0.6273, 0.474], ["O", 0.5731, 0.9468, 0.3167], ["O", 0.5784, 0.5675, 0.9446], ["O", 0.4471, 0.1138, 0.8379], ["O", 0.3429, 0.968, 0.299], ["Hf", 0.3737, 0.1302, 0.0133], ["O", 0.6949, 0.6953, 0.7086], ["O", 0.3185, 0.5643, 0.3138], ["Al", 0.0568, 0.1182, 0.0026], ["O", 0.1261, 0.6269, 0.6293], ["O", 0.8804, 0.5132, 0.9873], ["Al", 0.5994, 0.6203, 0.0941], ["O", 0.7059, 0.4016, 0.5398], ["O", 0.7632, 0.6577, 0.3432], ["O", 0.1058, 0.3799, 0.8025], ["Hf", 0.0044, 0.2244, 0.7375], ["O", 0.0091, 0.8442, 0.4711], ["O", 0.3307, 0.4636, 0.1103], ["Hf", 0.4874, 0.118, 0.35], ["O", 0.8378, 0.2025, 0.6267]]}, "run_times": ["r²SCAN and HSE06 on the channel in our DFT code, 2 runs (3 to 12 atoms): 22 to 28 s each on 16 vCPUs (AMD EPYC, Intel Xeon).", "melt, quench and vibrations of the glass with PET-MAD, 6 runs (110 atoms): 1,183 to 3,055 s each on 4 vCPUs (AMD EPYC, Intel Xeon).", "r²SCAN relaxation of the glass in our DFT code, 6 runs (110 atoms): 103 to 421 s each on 16 vCPUs (AMD EPYC, Intel Xeon).", "levels of the glass in our DFT code, once with HSE06 and twice with dielectric-dependent PBE0, 6 runs (110 atoms): 289 to 497 s each on 16 vCPUs (AMD EPYC).", "melt and quench of the film with PET-MAD, 16 runs (133 atoms): 1,150 to 2,644 s each on 4 vCPUs (AMD EPYC, Intel Xeon).", "relaxation of the sheet on the film with PET-MAD and D3, 16 runs (169 atoms): 550 to 864 s each on 4 vCPUs (AMD EPYC).", "r²SCAN+rVV10 relaxation of the stack in our DFT code, 16 runs (169 atoms): 77 to 191 s each on 16 vCPUs (AMD EPYC, Intel Xeon)."]}